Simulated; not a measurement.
{"formula": "NbO2F", "space_group": "Ima2", "property": "Raman spectrum", "method": {"name": "harmonic modes at Γ, from force constants, Born charges and Raman tensors by perturbation theory in r²SCAN, with Placzek's formula for a powder's areas at 532 nm and 300 K, off resonance", "program": "The DFT code, with our own scripts for the modes, their symmetries and their areas", "known_error": "In our tests on 40 insulators, half of 110 measured Raman lines were met within 1.4%, and nine in ten within 7%; the line of largest area was the one that is measured strongest in 8 of 10 crystals (whose spectra we took from memory), and no efficiency was set against a measured one."}, "notes": ["Strongest means of largest area. Widths aren't calculated, and a narrow line may stand taller.", "Only a few kinds of bond are examined in naming a mode's motion, so it may also stretch others.", "Stability away from Γ wasn't calculated.", "The remaining notes are on the crystal's structure and ground state.", "The gap in r²SCAN is typically 20 to 30% too narrow, by our tests."], "caution": "Some of these results are doubtful; see the notes after them.", "values": {"lines_allowed_by_symmetry": 21, "strongest_line_cm-1": 202, "strongest_line_percent_of_area": 29, "strongest_line_efficiency_1e-9_per_cm_per_sr": 2200, "total_efficiency_1e-9_per_cm_per_sr": 7800, "lines": [{"frequency_cm-1": 21, "symmetry": "B1", "area_percent_of_strongest": null, "kinetic_energy_and_motion": "F 54%, O 45%"}, {"frequency_cm-1": 68, "symmetry": "A2", "area_percent_of_strongest": 1, "kinetic_energy_and_motion": "O 66%, F 31%"}, {"frequency_cm-1": 114, "symmetry": "A1", "area_percent_of_strongest": 27, "kinetic_energy_and_motion": "O 70%, F 27%"}, {"frequency_cm-1": 117, "symmetry": "B1", "area_percent_of_strongest": 7, "kinetic_energy_and_motion": "O 43%, Nb 31%, F 25%"}, {"frequency_cm-1": 154, "symmetry": "B2", "area_percent_of_strongest": 11, "kinetic_energy_and_motion": "O 59%, F 25%, Nb 16%"}, {"frequency_cm-1": 173, "symmetry": "B1", "area_percent_of_strongest": 21, "kinetic_energy_and_motion": "O 76%, F 22%"}, {"frequency_cm-1": 202, "symmetry": "A1", "area_percent_of_strongest": 100, "kinetic_energy_and_motion": "F 47%, Nb 36%, O 17%"}, {"frequency_cm-1": 203, "symmetry": "B2", "area_percent_of_strongest": 32, "kinetic_energy_and_motion": "F 57%, Nb 28%"}, {"frequency_cm-1": 213, "symmetry": "A2", "area_percent_of_strongest": 2, "kinetic_energy_and_motion": "F 59%, O 35%"}, {"frequency_cm-1": 326, "symmetry": "B2", "area_percent_of_strongest": "<1", "kinetic_energy_and_motion": "O 74%, F 23%"}, {"frequency_cm-1": 349, "symmetry": "A1", "area_percent_of_strongest": 4, "kinetic_energy_and_motion": "Nb 65%, O 28%"}, {"frequency_cm-1": 359, "symmetry": "A2", "area_percent_of_strongest": 2, "kinetic_energy_and_motion": "Nb 48%, O 44%"}, {"frequency_cm-1": 366, "symmetry": "B2", "area_percent_of_strongest": 4, "kinetic_energy_and_motion": "Nb 73%, O 26%; stretches Nb–O"}, {"frequency_cm-1": 405, "symmetry": "A2", "area_percent_of_strongest": "<1", "kinetic_energy_and_motion": "O 55%, Nb 43%"}, {"frequency_cm-1": 409, "symmetry": "A1", "area_percent_of_strongest": 6, "kinetic_energy_and_motion": "O 69%, Nb 27%"}, {"frequency_cm-1": 415, "symmetry": "B1", "area_percent_of_strongest": "<1", "kinetic_energy_and_motion": "F 82%, O 18%"}, {"frequency_cm-1": 426, "symmetry": "B2", "area_percent_of_strongest": "<1", "kinetic_energy_and_motion": "F 75%, O 25%"}, {"frequency_cm-1": 559, "symmetry": "B1", "area_percent_of_strongest": 23, "kinetic_energy_and_motion": "O 95%; stretches Nb–O"}, {"frequency_cm-1": 575, "symmetry": "A1", "area_percent_of_strongest": 91, "kinetic_energy_and_motion": "O 94%; stretches Nb–O"}, {"frequency_cm-1": 687, "symmetry": "B2", "area_percent_of_strongest": 10, "kinetic_energy_and_motion": "O 85%; stretches Nb–O"}, {"frequency_cm-1": 1003, "symmetry": "B2", "area_percent_of_strongest": "<1", "kinetic_energy_and_motion": "O 95%; stretches Nb–O"}], "optical_modes_by_where_symmetry_allows_them": {"Raman": "4A2", "Raman and infrared": "5A1 + 5B1 + 7B2"}, "mean_electronic_permittivity": 4.23}, "structure": {"cell": {"a": 5.625, "b": 5.569, "c": 7.643}, "sites": [["Nb", "4b", 0.25, 0.218, 0], ["O", "4a", 0, 0, 0.0402], ["O", "4b", 0.25, 0.1971, 0.7618], ["F", "4a", 0, 0, 0.4856]], "relaxed_in": "r²SCAN", "starting_structure": "a calculated one from the Alexandria database"}, "ground_state": {"method": "r²SCAN", "program": "dft", "energy_above_hull_meV_per_atom": 37, "magnetic_order": "none"}, "notes_on_the_results": {"notes": ["Its lines under 50 cm⁻¹ aren't counted among the strongest, in the shares or in the efficiencies. They lie close to the laser's own line, and their areas go nearly as the inverse square of an unsure frequency. As calculated, and in percent of the strongest line above 50 cm⁻¹, the area is 7 at 21 cm⁻¹.", "The line at 575 cm⁻¹ is 91% as strong as the strongest, so a small error could make them change places.", "A spectrum might not resolve the strongest and the line at 203.4 cm⁻¹. As one line, they would have an efficiency of 2973 × 10⁻⁹ per cm and steradian, but only vibrations that symmetry makes equal count as one line here.", "In the vibration at 202 cm⁻¹, with the largest move of an atom taken as 0.1 Å, the first-order changes of length include −0.05 to +0.06 Å for Nb–O (1.82 to 2.06 Å long, and changing most at 2.06).", "For the three strongest lines above 50 cm⁻¹, the sites with at least 15% of the kinetic energy are: F (47%) and Nb (36%) in the A1 line at 202 cm⁻¹; O2 (85%) in the A1 line at 575 cm⁻¹; F (57%) and Nb (28%) in the B2 line at 203 cm⁻¹. An element's sites are numbered in the structure's order.", "With a least direct gap of only 2.73 eV in r²SCAN, the Raman strengths are rough, and in our test a gap of 1.2 eV gave ZnO the wrong strongest line. They grow fast as a gap narrows, so any error in the gap shows in them, and a laser of 2.33 eV that is near the real gap, or above it, gives other strengths, by resonance.", "Polar modes are given at their transverse frequencies, with only the Raman area that is scattered within about 15 cm⁻¹ of those. Their longitudinal and oblique waves scatter at other frequencies, up to 1035 cm⁻¹, and are left out of the lines, the total and the shares.", "The remaining notes are on the crystal's structure and ground state.", "The crystal lies 37 meV per atom above another structure of this formula, one from our own calculations in space group P3_121."]}, "run_times": {"this_property": ["r²SCAN DFPT Γ-point phonons, permittivity and Born charges with their ground state (8 atoms, 5×5×5 k-mesh, further k-points of its own for the field's response): 18 s on 16 vCPUs (AMD EPYC).", "r²SCAN DFPT Raman tensors and χ⁽²⁾ with their ground state (8 atoms, 4×4×4 k-mesh, further k-points of its own for the field's response): 1.7 min on 16 vCPUs (Intel Xeon).", "Together these used 31 vCPU-minutes."]}}